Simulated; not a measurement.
{"material": "amorphous Sr₀.₆Si₀.₄O₁.₄ on Si", "family": "amorphous insulators on silicon, germanium and other cubic channels", "design": {"channel": "Si", "host": "Sr", "guest": "Si", "share": 0.4, "nitrogen": 0}, "what": "one periodic stack of amorphous Sr₀.₆Si₀.₄O₁.₄ and Si(001), with two interfaces", "formula": "Sr30O86Si108", "method": "A stack is periodic, with two abrupt interfaces on Si(001), and has no native oxide, interlayer, hydrogen or fixed charge. The insulator has just enough extra anions to take the electrons of the faces' cut bonds. The insulator was melted and quenched between the faces by the learned potential PET-MAD, with every mass set to 25 u, under restraints that keep the channel whole, its back bonds free of anions, the anions apart and the film unpolarised. Then r²SCAN relaxed it for up to about eight steps at one k-point, with the channel's inner planes held, and lined up the two sides by the potentials at their atoms. The insulator's edges are medians over 6 cells of the glass alone, which PET-MAD quenched and r²SCAN relaxed. They are from PBE0 with 1/ε∞ of exact exchange, in one snapshot of PET-MAD's zero-point and 300 K vibrations. The channel's edges are HSE06's at r²SCAN's lattice, with the valence edge raised as spin–orbit coupling raises r²SCAN's. The code is our DFT code, but for the channel's lattice and spin–orbit shift and the glass's ε∞, which are VASP's.", "check_against_measurements": {"summary": "This method failed its check, against internal photoemission from one group on 12 channels and photoemission from seven groups on silicon. Between channels, a change in the insulator's conduction edge over the channel's valence edge was 0.68 eV off (root mean square), where 0.5 was allowed and predicting no change gives 0.70. A change of insulator was 0.69 eV off for electrons, against 0.64, and 0.87 for holes, against 0.92. Without silica, both were about twice as far off as predicting no change. Against internal photoemission, the conduction edges of insulators other than silica lay 0.5 eV too low on silicon, on average, and 0.5 eV too high on germanium. Barriers for holes were 0.7 eV too high on average, and Al₂O₃'s and HfO₂'s on silicon 0.9 to 2.3 eV too high. Nine of the alloy channels weren't compared, SiGe among them. The channel's gap, which the barrier for electrons subtracts, is unchecked, as are the density, the permittivity and the bonds.", "properties": {}}, "caveats": ["The potential feels no long-range field, and it sets where the ions near the interface end up, and so the interface's dipole. Melting eight pairs again in r²SCAN moved their mean barriers by up to 0.7 eV, and the standard errors leave that out.", "A stack has a gap if r²SCAN gives it over 0.3 eV at its one k-point. The others are averaged in, and the mean is unsound if they are the majority.", "By our own rule, a cell is partly crystallised if its cations' strongest Bragg peak is over half a perfect crystal's. Glassy ones have 0.15 to 0.4 of it, and some lie between.", "The hybrid's gaps of these glasses can miss those of real films by about 2 eV either way. Silica's is 9.9 eV against a measured 8.9 (Afanas'ev and Stesmans, 2000)."], "this_stack": {"electron_barrier_ev": 1.665, "hole_barrier_ev": 3.587, "r2scan_gap_at_one_k_point_ev": 1.106}, "mean_of_all_stacks": {"electron_barrier_ev": 1.841, "hole_barrier_ev": 3.411, "percent_with_a_gap": 100.0}, "partly_crystallised": false, "strongest_bragg_peak_of_the_cations": 0.185, "mean_atom_of_the_channel_faces": {"bonds_to_insulator_anions": 2.0, "bonds_to_insulator_cations": 0.0, "bonds_along_the_face": 0.0, "share_with_under_four_bonds": 0.0}, "largest_force_left_ev_angstrom": 0.151, "quench_ps": 13.8, "structure_from_learned_potential": {"lattice_angstrom": [[10.88, 0.0, 0.0], [0.0, 10.88, 0.0], [0.0, 0.0, 34.668]], "sites_fractional": [["Si", 0.0174, 0.0193, 0.3927], ["Si", 0.2281, 0.2223, 0.3931], ["Si", 0.9727, 0.4765, 0.3931], ["Si", 0.2713, 0.7714, 0.3911], ["Si", 0.4786, 0.9786, 0.3972], ["Si", 0.7618, 0.2685, 0.3897], ["Si", 0.5151, 0.5228, 0.3894], ["Si", 0.7233, 0.733, 0.3959], ["Si", 0.1241, 0.3733, 0.3548], ["Si", 0.3738, 0.1184, 0.3548], ["Si", 0.1272, 0.8793, 0.353], ["Si", 0.3753, 0.6305, 0.351], ["Si", 0.622, 0.3776, 0.3517], ["Si", 0.8737, 0.1238, 0.3531], ["Si", 0.6219, 0.8767, 0.3556], ["Si", 0.8716, 0.6283, 0.3555], ["Si", 0.9994, 0.2503, 0.314], ["Si", 0.2508, 0.0008, 0.3132], ["Si", 1.0, 0.7504, 0.3152], ["Si", 0.2484, 0.4993, 0.3146], ["Si", 0.4966, 0.2472, 0.3147], ["Si", 0.7481, 0.9981, 0.3149], ["Si", 0.503, 0.7536, 0.3133], ["Si", 0.7509, 0.5024, 0.3138], ["Si", 0.125, 0.125, 0.2746], ["Si", 0.375, 0.375, 0.2746], ["Si", 0.125, 0.625, 0.2746], ["Si", 0.375, 0.875, 0.2746], ["Si", 0.625, 0.125, 0.2746], ["Si", 0.875, 0.375, 0.2746], ["Si", 0.625, 0.625, 0.2746], ["Si", 0.875, 0.875, 0.2746], ["Si", 0.0, 0.0, 0.2354], ["Si", 0.25, 0.25, 0.2354], ["Si", 0.0, 0.5, 0.2354], ["Si", 0.25, 0.75, 0.2354], ["Si", 0.5, 0.0, 0.2354], ["Si", 0.75, 0.25, 0.2354], ["Si", 0.5, 0.5, 0.2354], ["Si", 0.75, 0.75, 0.2354], ["Si", 0.125, 0.375, 0.1961], ["Si", 0.375, 0.125, 0.1961], ["Si", 0.125, 0.875, 0.1961], ["Si", 0.375, 0.625, 0.1961], ["Si", 0.625, 0.375, 0.1961], ["Si", 0.875, 0.125, 0.1961], ["Si", 0.625, 0.875, 0.1961], ["Si", 0.875, 0.625, 0.1961], ["Si", 0.0, 0.25, 0.1569], ["Si", 0.25, 0.0, 0.1569], ["Si", 0.0, 0.75, 0.1569], ["Si", 0.25, 0.5, 0.1569], ["Si", 0.5, 0.25, 0.1569], ["Si", 0.75, 0.0, 0.1569], ["Si", 0.5, 0.75, 0.1569], ["Si", 0.75, 0.5, 0.1569], ["Si", 0.125, 0.125, 0.1177], ["Si", 0.375, 0.375, 0.1177], ["Si", 0.125, 0.625, 0.1177], ["Si", 0.375, 0.875, 0.1177], ["Si", 0.625, 0.125, 0.1177], ["Si", 0.875, 0.375, 0.1177], ["Si", 0.625, 0.625, 0.1177], ["Si", 0.875, 0.875, 0.1177], ["Si", 0.0077, 0.9939, 0.08], ["Si", 0.2496, 0.249, 0.0776], ["Si", 0.0042, 0.496, 0.0761], ["Si", 0.2543, 0.743, 0.075], ["Si", 0.5001, 0.9989, 0.0799], ["Si", 0.7488, 0.2527, 0.0768], ["Si", 0.4987, 0.4995, 0.0751], ["Si", 0.7574, 0.7401, 0.0816], ["Si", 0.1343, 0.3758, 0.0343], ["Si", 0.3646, 0.1079, 0.0403], ["Si", 0.1181, 0.8627, 0.0379], ["Si", 0.3831, 0.6278, 0.03], ["Si", 0.6182, 0.3669, 0.034], ["Si", 0.8889, 0.1267, 0.0431], ["Si", 0.6349, 0.8707, 0.047], ["Si", 0.8668, 0.6151, 0.039], ["Si", 0.0258, 0.2216, 0.9999], ["Si", 0.2225, 0.0025, 0.998], ["Si", 0.9685, 0.7569, 0.9995], ["Si", 0.2902, 0.4607, 0.9909], ["Si", 0.4741, 0.2325, 0.9986], ["Si", 0.7832, 0.974, 0.0119], ["Si", 0.5399, 0.7613, 0.9981], ["Si", 0.7174, 0.5259, 0.9967], ["Sr", 0.5809, 0.0995, 0.8397], ["O", 0.8896, 0.05, 0.9203], ["O", 0.7929, 0.0274, 0.8511], ["Sr", 0.9858, 0.0119, 0.8178], ["O", 0.5349, 0.0363, 0.4358], ["O", 0.3146, 0.4765, 0.5666], ["O", 0.555, 0.5331, 0.8341], ["Si", 0.3967, 0.3463, 0.5565], ["O", 0.386, 0.4652, 0.7225], ["Sr", 0.199, 0.3564, 0.7547], ["O", 0.4511, 0.2572, 0.8806], ["Sr", 0.1129, 0.8349, 0.9141], ["Si", 0.2487, 0.5823, 0.5366], ["O", 0.2917, 0.5534, 0.6545], ["O", 0.7853, 0.4427, 0.5554], ["O", 0.8682, 0.3706, 0.402], ["Si", 0.2212, 0.8245, 0.5881], ["O", 0.0072, 0.5185, 0.4367], ["O", 0.0138, 0.6971, 0.9599], ["Sr", 0.4017, 0.0495, 0.6223], ["O", 0.2033, 0.7046, 0.4263], ["Sr", 0.4492, 0.6315, 0.6038], ["Sr", 0.4952, 0.2675, 0.4574], ["O", 0.7423, 0.9988, 0.7061], ["O", 0.4938, 0.1317, 0.9606], ["O", 0.8592, 0.1322, 0.7606], ["Sr", 0.6491, 0.4203, 0.8984], ["O", 0.3241, 0.8244, 0.6225], ["Si", 0.5726, 0.4063, 0.8104], ["Sr", 0.2997, 0.0981, 0.9034], ["O", 0.9992, 0.598, 0.7083], ["O", 0.087, 0.3671, 0.6947], ["O", 0.9757, 0.7584, 0.8582], ["O", 0.284, 0.2732, 0.4324], ["O", 0.2137, 0.9629, 0.5706], ["O", 0.105, 0.5546, 0.5319], ["Si", 0.3628, 0.3353, 0.8534], ["Sr", 0.5404, 0.7346, 0.8787], ["Si", 0.087, 0.2887, 0.8529], ["Sr", 0.5467, 0.8347, 0.6952], ["Si", 0.2261, 0.061, 0.6929], ["O", 0.6628, 0.3111, 0.8312], ["O", 0.046, 0.2118, 0.5852], ["O", 0.4557, 0.4767, 0.4293], ["O", 0.0839, 0.7862, 0.6042], ["Si", 0.9764, 0.464, 0.6852], ["O", 0.8532, 0.6538, 0.7674], ["Si", 0.9962, 0.6232, 0.7557], ["Sr", 0.9953, 0.7447, 0.4448], ["O", 0.0591, 0.4279, 0.8636], ["Si", 0.833, 0.7281, 0.8658], ["O", 0.7032, 0.047, 0.9795], ["O", 0.1197, 0.9536, 0.6913], ["O", 0.3497, 0.2454, 0.5873], ["O", 0.6013, 0.6132, 0.5487], ["O", 0.3176, 0.4674, 0.87], ["Sr", 0.0404, 0.0202, 0.6204], ["Sr", 0.9582, 0.1799, 0.7014], ["Si", 0.324, 0.556, 0.9098], ["O", 0.64, 0.0189, 0.9098], ["O", 0.6346, 0.4404, 0.4953], ["O", 0.9716, 0.2589, 0.9574], ["O", 0.3647, 0.9991, 0.6973], ["Sr", 0.2495, 0.8705, 0.7529], ["O", 0.332, 0.5882, 0.499], ["Sr", 0.8354, 0.3551, 0.4786], ["O", 0.7967, 0.5972, 0.8826], ["Sr", 0.2346, 0.4871, 0.4472], ["O", 0.2112, 0.1359, 0.6527], ["O", 0.5424, 0.3831, 0.5647], ["O", 0.5325, 0.8721, 0.9625], ["Sr", 0.151, 0.7277, 0.6703], ["O", 0.7677, 0.4658, 0.9585], ["Si", 0.6449, 0.473, 0.5413], ["O", 0.9879, 0.5005, 0.6398], ["O", 0.4239, 0.3467, 0.809], ["Sr", 0.8501, 0.3525, 0.7919], ["Sr", 0.4658, 0.6267, 0.7759], ["Si", 0.7814, 0.9831, 0.8944], ["O", 0.272, 0.714, 0.5594], ["O", 0.6184, 0.6253, 0.4052], ["O", 0.2451, 0.4941, 0.9468], ["O", 0.9617, 0.9603, 0.4313], ["O", 0.6327, 0.7526, 0.7565], ["O", 0.0875, 0.733, 0.7665], ["Sr", 0.831, 0.2267, 0.5755], ["Sr", 0.9581, 0.4984, 0.9246], ["O", 0.2484, 0.6748, 0.8963], ["Sr", 0.5359, 0.6353, 0.4776], ["O", 0.2362, 0.2577, 0.8468], ["O", 0.466, 0.5731, 0.9195], ["O", 0.1956, 0.9457, 0.8512], ["O", 0.743, 0.7564, 0.8272], ["Si", 0.9285, 0.1974, 0.9156], ["O", 0.2581, 0.9533, 0.956], ["O", 0.0574, 0.1897, 0.8893], ["O", 0.3819, 0.3413, 0.9823], ["O", 0.4337, 0.9362, 0.8672], ["O", 0.3629, 0.298, 0.5142], ["O", 0.8222, 0.116, 0.6442], ["O", 0.1182, 0.1249, 0.4045], ["O", 0.8723, 0.8728, 0.9906], ["O", 0.3779, 0.8677, 0.4074], ["O", 0.8531, 0.3971, 0.7006], ["Si", 0.5855, 0.0127, 0.9538], ["O", 0.8293, 0.165, 0.5096], ["O", 0.3648, 0.0086, 0.7969], ["O", 0.7811, 0.8331, 0.8977], ["O", 0.8326, 0.2877, 0.8975], ["O", 0.6151, 0.426, 0.7664], ["O", 0.2076, 0.147, 0.7308], ["O", 0.027, 0.2374, 0.8137], ["O", 0.1307, 0.1201, 0.9886], ["Si", 0.7576, 0.0263, 0.7531], ["Sr", 0.451, 0.1479, 0.7454], ["Sr", 0.1835, 0.3509, 0.6283], ["Si", 0.6933, 0.0805, 0.6669], ["Si", 0.3839, 0.5758, 0.6908], ["Sr", 0.9505, 0.5903, 0.5803], ["O", 0.6323, 0.6489, 0.9855], ["O", 0.3386, 0.7735, 0.8146], ["Si", 0.759, 0.7643, 0.7799], ["Sr", 0.6335, 0.4136, 0.6988], ["O", 0.0373, 0.4977, 0.7772], ["O", 0.8231, 0.8992, 0.7709], ["Sr", 0.7611, 0.0265, 0.4593], ["O", 0.6258, 0.0532, 0.7712], ["O", 0.6055, 0.9849, 0.6439], ["O", 0.7662, 0.7774, 0.4383], ["O", 0.6136, 0.1961, 0.6835], ["Si", 0.3327, 0.9153, 0.8329], ["O", 0.7119, 0.2288, 0.4316], ["Sr", 0.186, 0.1574, 0.5374], ["O", 0.5227, 0.6021, 0.6722], ["O", 0.3494, 0.7058, 0.714], ["Sr", 0.1436, 0.629, 0.8343]]}, "structure_after_r2scan": {"lattice_angstrom": [[10.88, 0.0, 0.0], [0.0, 10.88, 0.0], [0.0, 0.0, 34.668]], "sites_fractional": [["Si", 0.0159, 0.0231, 0.3923], ["Si", 0.2256, 0.2262, 0.3943], ["Si", 0.9736, 0.4775, 0.3928], ["Si", 0.2711, 0.7744, 0.3911], ["Si", 0.4776, 0.9812, 0.3969], ["Si", 0.7618, 0.2706, 0.3889], ["Si", 0.5139, 0.5236, 0.3884], ["Si", 0.7216, 0.7349, 0.395], ["Si", 0.1241, 0.375, 0.3549], ["Si", 0.3718, 0.1224, 0.3557], ["Si", 0.1263, 0.8817, 0.3532], ["Si", 0.3735, 0.6323, 0.351], ["Si", 0.6206, 0.3778, 0.3513], ["Si", 0.8729, 0.1257, 0.3527], ["Si", 0.6208, 0.8792, 0.3554], ["Si", 0.872, 0.6297, 0.3554], ["Si", 0.0001, 0.2512, 0.3139], ["Si", 0.2516, 0.0023, 0.3134], ["Si", 0.0008, 0.7514, 0.315], ["Si", 0.2486, 0.4998, 0.3144], ["Si", 0.4959, 0.2467, 0.3145], ["Si", 0.7483, 0.9985, 0.3145], ["Si", 0.5031, 0.7539, 0.3132], ["Si", 0.7509, 0.5025, 0.3137], ["Si", 0.125, 0.125, 0.2746], ["Si", 0.375, 0.375, 0.2746], ["Si", 0.125, 0.625, 0.2746], ["Si", 0.375, 0.875, 0.2746], ["Si", 0.625, 0.125, 0.2746], ["Si", 0.875, 0.375, 0.2746], ["Si", 0.625, 0.625, 0.2746], ["Si", 0.875, 0.875, 0.2746], ["Si", 0.0, 0.0, 0.2354], ["Si", 0.25, 0.25, 0.2354], ["Si", 0.0, 0.5, 0.2354], ["Si", 0.25, 0.75, 0.2354], ["Si", 0.5, 0.0, 0.2354], ["Si", 0.75, 0.25, 0.2354], ["Si", 0.5, 0.5, 0.2354], ["Si", 0.75, 0.75, 0.2354], ["Si", 0.125, 0.375, 0.1961], ["Si", 0.375, 0.125, 0.1961], ["Si", 0.125, 0.875, 0.1961], ["Si", 0.375, 0.625, 0.1961], ["Si", 0.625, 0.375, 0.1961], ["Si", 0.875, 0.125, 0.1961], ["Si", 0.625, 0.875, 0.1961], ["Si", 0.875, 0.625, 0.1961], ["Si", 0.0, 0.25, 0.1569], ["Si", 0.25, 0.0, 0.1569], ["Si", 0.0, 0.75, 0.1569], ["Si", 0.25, 0.5, 0.1569], ["Si", 0.5, 0.25, 0.1569], ["Si", 0.75, 0.0, 0.1569], ["Si", 0.5, 0.75, 0.1569], ["Si", 0.75, 0.5, 0.1569], ["Si", 0.125, 0.125, 0.1177], ["Si", 0.375, 0.375, 0.1177], ["Si", 0.125, 0.625, 0.1177], ["Si", 0.375, 0.875, 0.1177], ["Si", 0.625, 0.125, 0.1177], ["Si", 0.875, 0.375, 0.1177], ["Si", 0.625, 0.625, 0.1177], ["Si", 0.875, 0.875, 0.1177], ["Si", 0.0071, 0.995, 0.0801], ["Si", 0.2484, 0.2502, 0.0777], ["Si", 0.0034, 0.4975, 0.0765], ["Si", 0.2537, 0.7444, 0.0753], ["Si", 0.4988, 0.0004, 0.08], ["Si", 0.7478, 0.2541, 0.0771], ["Si", 0.4993, 0.4998, 0.075], ["Si", 0.7564, 0.7414, 0.0817], ["Si", 0.1321, 0.3779, 0.0342], ["Si", 0.3642, 0.111, 0.0403], ["Si", 0.1196, 0.8659, 0.0381], ["Si", 0.3834, 0.6301, 0.0304], ["Si", 0.6205, 0.3697, 0.0335], ["Si", 0.8876, 0.1288, 0.0438], ["Si", 0.6349, 0.8738, 0.0475], ["Si", 0.8691, 0.6186, 0.0393], ["Si", 0.0232, 0.2226, 0.0007], ["Si", 0.222, 0.0074, 0.9985], ["Si", 0.9697, 0.762, 0.0003], ["Si", 0.2895, 0.4649, 0.9922], ["Si", 0.4725, 0.2379, 0.9994], ["Si", 0.7837, 0.9762, 0.0125], ["Si", 0.5408, 0.7631, 0.9991], ["Si", 0.7204, 0.5313, 0.9975], ["Sr", 0.5867, 0.1189, 0.8402], ["O", 0.886, 0.055, 0.9199], ["O", 0.7885, 0.0299, 0.8515], ["Sr", 0.9815, 0.0199, 0.8155], ["O", 0.533, 0.0383, 0.4359], ["O", 0.3357, 0.4901, 0.5665], ["O", 0.5499, 0.5501, 0.8354], ["Si", 0.4146, 0.3581, 0.5578], ["O", 0.3744, 0.4715, 0.7226], ["Sr", 0.1856, 0.3645, 0.7545], ["O", 0.459, 0.2777, 0.8851], ["Sr", 0.1058, 0.8521, 0.915], ["Si", 0.2683, 0.5934, 0.5362], ["O", 0.2976, 0.5603, 0.6528], ["O", 0.8011, 0.4529, 0.5547], ["O", 0.8683, 0.3721, 0.4016], ["Si", 0.2381, 0.8372, 0.5871], ["O", 0.0086, 0.5184, 0.4367], ["O", 0.0159, 0.7056, 0.96], ["Sr", 0.4065, 0.0622, 0.6228], ["O", 0.2026, 0.7083, 0.4265], ["Sr", 0.4637, 0.6425, 0.6045], ["Sr", 0.4961, 0.2708, 0.4561], ["O", 0.7377, 0.005, 0.7063], ["O", 0.4946, 0.1358, 0.9613], ["O", 0.8657, 0.1319, 0.7595], ["Sr", 0.6438, 0.4338, 0.9019], ["O", 0.3347, 0.8321, 0.6232], ["Si", 0.5706, 0.4228, 0.8119], ["Sr", 0.309, 0.1078, 0.9062], ["O", 0.0003, 0.6113, 0.7099], ["O", 0.0827, 0.3833, 0.6935], ["O", 0.9739, 0.7784, 0.8561], ["O", 0.279, 0.2775, 0.4343], ["O", 0.2378, 0.9772, 0.5706], ["O", 0.1253, 0.5612, 0.532], ["Si", 0.3667, 0.349, 0.8573], ["Sr", 0.5236, 0.7503, 0.8748], ["Si", 0.0961, 0.2899, 0.8566], ["Sr", 0.5398, 0.8426, 0.6945], ["Si", 0.2239, 0.0705, 0.6923], ["O", 0.6634, 0.3327, 0.8337], ["O", 0.0541, 0.2215, 0.5841], ["O", 0.4575, 0.4785, 0.4291], ["O", 0.097, 0.8025, 0.6003], ["Si", 0.9801, 0.4867, 0.6818], ["O", 0.8469, 0.6642, 0.7673], ["Si", 0.9921, 0.6381, 0.7571], ["Sr", 0.991, 0.7468, 0.4397], ["O", 0.0611, 0.4302, 0.8658], ["Si", 0.8353, 0.7346, 0.8643], ["O", 0.704, 0.0496, 0.9799], ["O", 0.124, 0.958, 0.689], ["O", 0.3633, 0.2616, 0.5894], ["O", 0.6173, 0.6239, 0.5494], ["O", 0.3152, 0.4807, 0.8722], ["Sr", 0.0474, 0.031, 0.6194], ["Sr", 0.9431, 0.2057, 0.7005], ["Si", 0.3206, 0.5705, 0.9116], ["O", 0.6372, 0.0187, 0.9106], ["O", 0.6468, 0.45, 0.4957], ["O", 0.9614, 0.262, 0.9589], ["O", 0.3641, 0.0118, 0.6975], ["Sr", 0.243, 0.8798, 0.7511], ["O", 0.3482, 0.5974, 0.4981], ["Sr", 0.8405, 0.3548, 0.4771], ["O", 0.8201, 0.5934, 0.8772], ["Sr", 0.2369, 0.4955, 0.4482], ["O", 0.2137, 0.1474, 0.6523], ["O", 0.5608, 0.3929, 0.566], ["O", 0.5311, 0.8755, 0.964], ["Sr", 0.1508, 0.7304, 0.666], ["O", 0.7725, 0.4774, 0.9582], ["Si", 0.66, 0.4837, 0.5413], ["O", 0.0135, 0.5381, 0.639], ["O", 0.4249, 0.357, 0.8128], ["Sr", 0.8713, 0.4109, 0.8233], ["Sr", 0.4586, 0.6327, 0.7746], ["Si", 0.778, 0.9837, 0.8947], ["O", 0.2908, 0.7259, 0.5589], ["O", 0.6183, 0.6257, 0.4035], ["O", 0.2437, 0.5041, 0.9482], ["O", 0.9563, 0.9639, 0.4306], ["O", 0.6235, 0.7632, 0.7576], ["O", 0.0787, 0.7514, 0.7688], ["Sr", 0.8348, 0.2352, 0.5747], ["Sr", 0.9694, 0.5054, 0.9285], ["O", 0.2428, 0.6881, 0.8979], ["Sr", 0.5495, 0.6404, 0.4753], ["O", 0.2446, 0.2628, 0.8527], ["O", 0.463, 0.5917, 0.9203], ["O", 0.1919, 0.9554, 0.8513], ["O", 0.7375, 0.7608, 0.8277], ["Si", 0.9277, 0.2024, 0.9161], ["O", 0.2594, 0.9598, 0.9562], ["O", 0.0625, 0.1949, 0.8933], ["O", 0.3805, 0.3456, 0.9818], ["O", 0.4313, 0.959, 0.8651], ["O", 0.3811, 0.3051, 0.5161], ["O", 0.8236, 0.1193, 0.6438], ["O", 0.1166, 0.1274, 0.4055], ["O", 0.8723, 0.8763, 0.9907], ["O", 0.3773, 0.8705, 0.4075], ["O", 0.8496, 0.4213, 0.6878], ["Si", 0.5852, 0.0152, 0.9551], ["O", 0.8228, 0.1672, 0.5102], ["O", 0.3535, 0.0206, 0.7946], ["O", 0.7802, 0.8327, 0.8979], ["O", 0.8385, 0.2951, 0.8948], ["O", 0.602, 0.4445, 0.7675], ["O", 0.2, 0.1552, 0.7302], ["O", 0.0329, 0.2449, 0.8173], ["O", 0.1275, 0.1227, 0.9878], ["Si", 0.7561, 0.0356, 0.7531], ["Sr", 0.4467, 0.158, 0.7456], ["Sr", 0.1912, 0.3629, 0.6281], ["Si", 0.6943, 0.0846, 0.6663], ["Si", 0.3814, 0.5815, 0.6908], ["Sr", 0.9643, 0.6024, 0.5762], ["O", 0.6348, 0.6535, 0.9857], ["O", 0.3397, 0.787, 0.8158], ["Si", 0.751, 0.7724, 0.7804], ["Sr", 0.6361, 0.4208, 0.7003], ["O", 0.0365, 0.5168, 0.7806], ["O", 0.8144, 0.9061, 0.7716], ["Sr", 0.7574, 0.0288, 0.4586], ["O", 0.6261, 0.0712, 0.7717], ["O", 0.6073, 0.9878, 0.6434], ["O", 0.76, 0.7778, 0.4383], ["O", 0.6163, 0.2025, 0.6822], ["Si", 0.3275, 0.932, 0.8319], ["O", 0.7125, 0.2306, 0.4311], ["Sr", 0.2044, 0.1709, 0.5376], ["O", 0.5233, 0.6084, 0.6752], ["O", 0.3421, 0.7118, 0.7134], ["Sr", 0.1475, 0.6516, 0.8347]]}, "definitions": "The barrier for holes is the channel's valence edge less the insulator's, and that for electrons is the insulator's conduction edge less the channel's. By our own rule, the glass's valence edge passes over one filled level for every 20 anions, which in oxides usually puts it 0.2 to 0.7 eV under the highest, and with nitrogen can put it further. Its conduction edge passes over up to as many empty levels that are spread over fewer than ten atoms.", "run_times": ["r²SCAN and HSE06 on the channel's crystal in our DFT code (8 atoms): 26 s on 16 vCPUs (Intel Xeon).", "melt, quench and vibrations of the glass with PET-MAD, 6 runs (108 atoms): 1,565 to 3,192 s each on 4 vCPUs (AMD EPYC).", "r²SCAN relaxation of the glass in our DFT code, 6 runs (108 atoms): 127 to 496 s each on 16 vCPUs (AMD EPYC, Intel Xeon).", "levels of the glass in our DFT code, once with HSE06 and twice with dielectric-dependent PBE0, 6 runs (108 atoms): 203 to 370 s each on 16 vCPUs (AMD EPYC, Intel Xeon).", "melt and quench of the insulator on the channel with PET-MAD, 10 runs (224 atoms): 616 to 2,102 s each on 16 vCPUs (AMD EPYC, Intel Xeon).", "r²SCAN relaxation of the stack in our DFT code, 10 runs (224 atoms): 123 to 232 s each on 16 vCPUs (AMD EPYC, Intel Xeon)."]}